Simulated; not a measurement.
{"formula": "La2AuTe4", "space_group": "P2_1/m", "property": "orbital make-up of the electronic states", "method": {"name": "r²SCAN+rVV10, with Löwdin's projections of the states", "program": "our DFT code", "known_error": "In our tests on 61 crystals, our DFT code and VASP agreed within 0.05 eV on a centre and 1 point on a share nine times in ten, but another choice of orbitals often changes a share by 10 to 60% of itself, and typically moves a centre by 0.1 eV, or by 0.3 for an early metal's d and 0.7 for a metal's p."}, "notes": ["Our DFT code projects the states on free atoms' orbitals, made orthogonal by Löwdin's method, and our own script averages over energy, so counts and shares are approximate.", "A shell's centre is the mean energy of the middle 80% of its filled states, over all its element's atoms, and its marks are the means around their 10% and 90% points. Its count includes its share of the bonds, so a formally empty shell has one too.", "Energies are from the Fermi level, and states are counted down to −12 eV, or −17 for La 5d, Te 5s and Te 5p. A shell may have gaps between its marks, so its centre is a mean and needn't be a level. Weight in a distant band can pull a mark far out, and the centre too.", "Densities of states are of both spins, and are converged to about 5%, except beside narrow peaks and in dips. Those at the Fermi level are averaged over about 0.1 eV, so beside a steep edge they take in its tail.", "The rest of the states lies in shells that aren't named, such as most elements' outer s, or in no orbital, as between the atoms. Most metals' empty p shells aren't projected on, so their neighbours' counts and shares take in part of that weight.", "The d shell of La is wide enough to take in part of the neighbours' states, so its weight in the filled states and at the Fermi level can be too high.", "The f shell of La is empty in the free atom, so its count is mixed in from other states, and its weight in the filled states and at the Fermi level depends much on the projection.", "These states are calculated without spin–orbit coupling, which would split Au 5d and Te 5p."], "values": {"filled_shells": {"La 5d": {"electrons_per_atom": 1.9, "centre_eV": null, "lower_mark_eV": null, "upper_mark_eV": -1.5}, "La 4f": {"electrons_per_atom": 0.2, "centre_eV": -2.08, "lower_mark_eV": -4.7, "upper_mark_eV": -0.8}, "Au 5d": {"electrons_per_atom": 9.7, "centre_eV": -5.01, "lower_mark_eV": -5.8, "upper_mark_eV": -2.6}, "Te 5s": {"electrons_per_atom": 1.7, "centre_eV": -11.69, "lower_mark_eV": -12.7, "upper_mark_eV": -8.9}, "Te 5p": {"electrons_per_atom": 4.4, "centre_eV": -3.21, "lower_mark_eV": -5.6, "upper_mark_eV": -1.4}}, "states_at_the_fermi_level_per_eV_per_atom": 0.12, "mean_states_per_eV_per_atom_in_ranges_from_the_fermi_level": {"−1.5 to 0 eV": 0.27, "−0.3 to 0 eV": 0.1, "0 to 0.3 eV": 0.12, "0 to 1.5 eV": 1.49}, "shares_at_the_fermi_level_percent": {"Te 5p": 46, "La 5d": 30, "La 4f": 10, "Au 5d": 4, "Te 5s": 2, "the rest": 8}, "states_at_the_fermi_level_per_eV_per_atom_of_its_element": {"La 5d": 0.13, "La 4f": 0.041, "Au 5d": 0.032, "Te 5s": 0.005, "Te 5p": 0.098}}, "structure": {"cell": {"a": 7.798, "b": 6.462, "c": 8.999, "beta": 106.67}, "sites": [["La", "2e", 0.2244, 0.25, 0.4322], ["La", "2e", 0.2543, 0.25, 0.9364], ["Au", "2e", 0.7804, 0.25, 0.3223], ["Te", "2e", 0.9238, 0.25, 0.0877], ["Te", "2e", 0.9276, 0.25, 0.6275], ["Te", "4f", 0.4806, 0.509, 0.2495]], "relaxed_in": "r²SCAN+rVV10", "starting_structure": "a calculated one from the Alexandria database"}, "ground_state": {"method": "r²SCAN+rVV10", "program": "our DFT code", "energy_above_hull_meV_per_atom": 95, "magnetic_order": "none"}, "notes_on_the_results": {"notes": ["Part of La 5d lies far down, among the s bands, which pull its lower mark down to −9.7 eV, and can pull its centre too, which comes out at −3.55 eV, so neither is given as a value.", "Within 1.5 eV of the Fermi level the density of states, per eV and atom and averaged over about 0.1 eV, is highest (10.35) at the upper end of that range. Within 1.5 eV of the Fermi level it is lowest (0.092) at −0.50 eV."]}, "run_times": {"this_property": ["Our DFT code, r²SCAN+rVV10 single point with density of states (14 atoms, 120 k-points, 720-point k-mesh for the density of states): 2.1 min on 16 vCPUs (Intel Xeon)."]}}